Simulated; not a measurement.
{"formula": "La2MgZn16", "space_group": "R3m", "property": "electric field gradients and quadrupole couplings", "method": {"name": "r²SCAN", "program": "dft", "known_error": "In our tests on 74 crystals, 83 quadrupole couplings of various elements lay typically 10% from the measured ones, and within 25% four times in five, though small ones can be far off."}, "caution": "Some of these results are doubtful; see the notes after them.", "values": {"sites": null}, "structure": {"cell": {"a": 9.062, "c": 13.279}, "sites": [["La", "3a", 0, 0, 0], ["La", "3a", 0, 0, 0.3215], ["Mg", "3a", 0, 0, 0.567], ["Zn", "3a", 0, 0, 0.768], ["Zn", "9b", 0.1638, 0.8362, 0.1486], ["Zn", "9b", 0.1683, 0.8317, 0.4942], ["Zn", "9b", 0.1697, 0.8303, 0.839], ["Zn", "18c", 0.0431, 0.3765, 0.3279]], "relaxed_in": "r²SCAN", "starting_structure": "a guess, made by putting other elements into another crystal's structure, and relaxing or resizing it with learned potentials"}, "ground_state": {"method": "r²SCAN", "program": "dft", "energy_above_hull_meV_per_atom": 0, "magnetic_order": "none"}, "notes_on_the_results": {"notes": ["The gradients are for atoms at rest. Vzz is the tensor's principal value of largest size, in 10²¹ V/m², and η its asymmetry. C_Q is the size of eQVzz/h, for ¹³⁹La, which has spin 7/2 and Q = +206 mb (Stone, IAEA, INDC(NDS)-0833, 2021). A site's number counts its element's sites in the structure's order. None is given as a value, since a gradient at La didn't settle.", "At La1, Vzz = −2.43 along c (towards a neighbouring Zn) and η = 0, so ¹³⁹La has C_Q = 12.1 MHz and its highest NQR line at 2.59 MHz.", "The gradient at La2 didn't settle, since its Vzz of about +0.05 changes by 0.21 on a coarser mesh of k-points.", "Vzz at other sites: Mg −0.52, Zn1 −1.32, Zn2 +1.28, Zn3 +1.37 (with η = 1.00), Zn4 +1.47, Zn5 −3.17.", "At another element's site that isn't called unsure, a coarser mesh of k-points may change the gradient by up to a quarter, or by 0.04 × 10²¹ V/m² where it is small."]}, "run_times": {"this_property": ["r²SCAN single point with electric field gradients, 2 runs (19 atoms): 39 s (720 k-points) and 43 s (400 k-points) on 16 vCPUs."]}}